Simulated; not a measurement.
{"formula": "Ge8Se7S", "space_group": "P-1", "property": "Raman spectrum", "method": {"name": "harmonic modes at Γ, from force constants by displacements in r²SCAN+rVV10, and Born charges and Raman tensors by perturbation theory in r²SCAN, with Placzek's formula for a powder's areas at 532 nm and 300 K, off resonance", "program": "The DFT code, with our own scripts for the modes, their symmetries and their areas", "known_error": "In our tests on 40 insulators, half of 110 measured Raman lines were met within 1.4%, and nine in ten within 7%; the line of largest area was the one that is measured strongest in 8 of 10 crystals (whose spectra we took from memory), and no efficiency was set against a measured one."}, "notes": ["Strongest means of largest area. Widths aren't calculated, and a narrow line may stand taller.", "Only a few kinds of bond are examined in naming a mode's motion, so it may also stretch others."], "caution": "Some of these results are doubtful; see the notes after them.", "values": {"lines_allowed_by_symmetry": 48, "strongest_line_cm-1": 180, "strongest_line_percent_of_area": 14, "strongest_line_efficiency_1e-9_per_cm_per_sr": 10000, "total_efficiency_1e-9_per_cm_per_sr": 73000, "lines": [{"frequency_cm-1": 35, "symmetry": "Ag", "area_percent_of_strongest": null, "kinetic_energy_and_motion": "Ge 51%, Se 46%"}, {"frequency_cm-1": 36, "symmetry": "Ag", "area_percent_of_strongest": null, "kinetic_energy_and_motion": "Ge 52%, Se 46%"}, {"frequency_cm-1": 51, "symmetry": "Ag", "area_percent_of_strongest": 2, "kinetic_energy_and_motion": "Ge 56%, Se 42%"}, {"frequency_cm-1": 52, "symmetry": "Ag", "area_percent_of_strongest": 1, "kinetic_energy_and_motion": "Ge 56%, Se 42%"}, {"frequency_cm-1": 55, "symmetry": "Ag", "area_percent_of_strongest": 2, "kinetic_energy_and_motion": "Ge 58%, Se 40%"}, {"frequency_cm-1": 56, "symmetry": "Ag", "area_percent_of_strongest": 4, "kinetic_energy_and_motion": "Ge 59%, Se 37%"}, {"frequency_cm-1": 59, "symmetry": "Ag", "area_percent_of_strongest": 6, "kinetic_energy_and_motion": "Ge 54%, Se 44%"}, {"frequency_cm-1": 67, "symmetry": "Ag", "area_percent_of_strongest": 1, "kinetic_energy_and_motion": "Ge 60%, Se 39%"}, {"frequency_cm-1": 69, "symmetry": "Ag", "area_percent_of_strongest": 2, "kinetic_energy_and_motion": "Ge 63%, Se 34%"}, {"frequency_cm-1": 76, "symmetry": "Ag", "area_percent_of_strongest": 2, "kinetic_energy_and_motion": "Se 55%, Ge 45%"}, {"frequency_cm-1": 78, "symmetry": "Ag", "area_percent_of_strongest": 13, "kinetic_energy_and_motion": "Se 50%, Ge 47%"}, {"frequency_cm-1": 81, "symmetry": "Ag", "area_percent_of_strongest": 42, "kinetic_energy_and_motion": "Ge 62%, Se 38%"}, {"frequency_cm-1": 84, "symmetry": "Ag", "area_percent_of_strongest": 12, "kinetic_energy_and_motion": "Se 52%, Ge 47%"}, {"frequency_cm-1": 85, "symmetry": "Ag", "area_percent_of_strongest": 15, "kinetic_energy_and_motion": "Ge 54%, Se 43%"}, {"frequency_cm-1": 89, "symmetry": "Ag", "area_percent_of_strongest": 68, "kinetic_energy_and_motion": "Ge 62%, Se 31%"}, {"frequency_cm-1": 100, "symmetry": "Ag", "area_percent_of_strongest": 1, "kinetic_energy_and_motion": "Ge 63%, Se 36%"}, {"frequency_cm-1": 102, "symmetry": "Ag", "area_percent_of_strongest": 1, "kinetic_energy_and_motion": "Ge 57%, Se 43%"}, {"frequency_cm-1": 103, "symmetry": "Ag", "area_percent_of_strongest": "<1", "kinetic_energy_and_motion": "Ge 56%, Se 44%"}, {"frequency_cm-1": 104, "symmetry": "Ag", "area_percent_of_strongest": 1, "kinetic_energy_and_motion": "Ge 57%, Se 42%"}, {"frequency_cm-1": 105, "symmetry": "Ag", "area_percent_of_strongest": 2, "kinetic_energy_and_motion": "Ge 51%, Se 48%"}, {"frequency_cm-1": 105, "symmetry": "Ag", "area_percent_of_strongest": 2, "kinetic_energy_and_motion": "Ge 49%, Se 49%"}, {"frequency_cm-1": 109, "symmetry": "Ag", "area_percent_of_strongest": 2, "kinetic_energy_and_motion": "Ge 63%, Se 35%"}, {"frequency_cm-1": 111, "symmetry": "Ag", "area_percent_of_strongest": "<1", "kinetic_energy_and_motion": "Ge 63%, Se 34%"}, {"frequency_cm-1": 119, "symmetry": "Ag", "area_percent_of_strongest": 1, "kinetic_energy_and_motion": "Ge 59%, Se 22%, S 20%"}, {"frequency_cm-1": 168, "symmetry": "Ag", "area_percent_of_strongest": 92, "kinetic_energy_and_motion": "Se 52%, Ge 48%; stretches Ge–Se"}, {"frequency_cm-1": 173, "symmetry": "Ag", "area_percent_of_strongest": 11, "kinetic_energy_and_motion": "Se 61%, Ge 39%; stretches Ge–Se"}, {"frequency_cm-1": 175, "symmetry": "Ag", "area_percent_of_strongest": 8, "kinetic_energy_and_motion": "Se 62%, Ge 38%; stretches Ge–Se"}, {"frequency_cm-1": 176, "symmetry": "Ag", "area_percent_of_strongest": 2, "kinetic_energy_and_motion": "Se 59%, Ge 41%; stretches Ge–Se"}, {"frequency_cm-1": 178, "symmetry": "Ag", "area_percent_of_strongest": 56, "kinetic_energy_and_motion": "Se 61%, Ge 39%; stretches Ge–Se"}, {"frequency_cm-1": 179, "symmetry": "Ag", "area_percent_of_strongest": 53, "kinetic_energy_and_motion": "Se 62%, Ge 38%; stretches Ge–Se"}, {"frequency_cm-1": 180, "symmetry": "Ag", "area_percent_of_strongest": 100, "kinetic_energy_and_motion": "Se 60%, Ge 39%; stretches Ge–Se"}, {"frequency_cm-1": 181, "symmetry": "Ag", "area_percent_of_strongest": 18, "kinetic_energy_and_motion": "Se 56%, Ge 44%; stretches Ge–Se"}, {"frequency_cm-1": 184, "symmetry": "Ag", "area_percent_of_strongest": "<1", "kinetic_energy_and_motion": "Ge 50%, Se 50%; stretches Ge–Se"}, {"frequency_cm-1": 187, "symmetry": "Ag", "area_percent_of_strongest": 28, "kinetic_energy_and_motion": "Se 51%, Ge 47%; stretches Ge–Se"}, {"frequency_cm-1": 191, "symmetry": "Ag", "area_percent_of_strongest": 2, "kinetic_energy_and_motion": "Ge 50%, Se 50%; stretches Ge–Se"}, {"frequency_cm-1": 193, "symmetry": "Ag", "area_percent_of_strongest": 12, "kinetic_energy_and_motion": "Ge 51%, Se 47%; stretches Ge–Se"}, {"frequency_cm-1": 194, "symmetry": "Ag", "area_percent_of_strongest": 3, "kinetic_energy_and_motion": "Se 52%, Ge 45%; stretches Ge–Se"}, {"frequency_cm-1": 200, "symmetry": "Ag", "area_percent_of_strongest": 4, "kinetic_energy_and_motion": "Ge 58%, Se 39%; stretches Ge–Se"}, {"frequency_cm-1": 204, "symmetry": "Ag", "area_percent_of_strongest": 10, "kinetic_energy_and_motion": "Ge 58%, Se 40%; stretches Ge–Se"}, {"frequency_cm-1": 206, "symmetry": "Ag", "area_percent_of_strongest": 18, "kinetic_energy_and_motion": "Ge 50%, Se 49%; stretches Ge–Se"}, {"frequency_cm-1": 208, "symmetry": "Ag", "area_percent_of_strongest": 46, "kinetic_energy_and_motion": "Ge 50%, Se 50%; stretches Ge–Se"}, {"frequency_cm-1": 208, "symmetry": "Ag", "area_percent_of_strongest": 14, "kinetic_energy_and_motion": "Ge 51%, Se 49%; stretches Ge–Se"}, {"frequency_cm-1": 211, "symmetry": "Ag", "area_percent_of_strongest": 21, "kinetic_energy_and_motion": "Ge 50%, Se 49%; stretches Ge–Se"}, {"frequency_cm-1": 215, "symmetry": "Ag", "area_percent_of_strongest": "<1", "kinetic_energy_and_motion": "Ge 51%, Se 48%; stretches Ge–Se"}, {"frequency_cm-1": 229, "symmetry": "Ag", "area_percent_of_strongest": 1, "kinetic_energy_and_motion": "Ge 48%, Se 46%; stretches Ge–Se"}, {"frequency_cm-1": 250, "symmetry": "Ag", "area_percent_of_strongest": 3, "kinetic_energy_and_motion": "S 80%; stretches Ge–S"}, {"frequency_cm-1": 256, "symmetry": "Ag", "area_percent_of_strongest": 14, "kinetic_energy_and_motion": "S 64%, Ge 31%; stretches Ge–S"}, {"frequency_cm-1": 286, "symmetry": "Ag", "area_percent_of_strongest": 2, "kinetic_energy_and_motion": "S 72%, Ge 24%; stretches Ge–S"}], "optical_modes_by_where_symmetry_allows_them": {"Raman": "48Ag", "infrared": "45Au"}, "mean_electronic_permittivity": 12.39}, "structure": {"cell": {"a": 8.805, "b": 8.805, "c": 11.539, "alpha": 73.81, "beta": 73.65, "gamma": 62.17}, "sites": [["Ge", "2i", 0.088, 0.2162, 0.1227], ["Ge", "2i", 0.0898, 0.4721, 0.6256], ["Ge", "2i", 0.1533, 0.0244, 0.8768], ["Ge", "2i", 0.1587, 0.7781, 0.3762], ["Ge", "2i", 0.3332, 0.7267, 0.6297], ["Ge", "2i", 0.3495, 0.4641, 0.1214], ["Ge", "2i", 0.4004, 0.2845, 0.8785], ["Ge", "2i", 0.409, 0.0274, 0.3754], ["Se", "2i", 0.0305, 0.5211, 0.1459], ["Se", "2i", 0.1023, 0.0964, 0.3512], ["Se", "2i", 0.1471, 0.1537, 0.6481], ["Se", "2i", 0.2808, 0.7701, 0.1469], ["Se", "2i", 0.358, 0.3437, 0.3496], ["Se", "2i", 0.3936, 0.4076, 0.6505], ["Se", "2i", 0.4698, 0.9778, 0.8529], ["S", "2i", 0.2156, 0.7361, 0.8467]], "relaxed_in": "r²SCAN+rVV10", "starting_structure": "an ordered model of a disordered alloy, made by putting other elements into a structure from the Materials Project or the Crystallography Open Database and relaxing it with the learned potential PET-OMat"}, "ground_state": {"method": "r²SCAN+rVV10", "program": "dft", "energy_above_hull_meV_per_atom": 30, "magnetic_order": "none"}, "notes_on_the_results": {"notes": ["Its lines under 50 cm⁻¹ aren't counted among the strongest, in the shares or in the efficiencies. They lie close to the laser's own line, and their areas go nearly as the inverse square of an unsure frequency. As calculated, and in percent of the strongest line above 50 cm⁻¹, those areas are 69 at 35 and 23 at 36 cm⁻¹.", "The line at 168 cm⁻¹ is 92% as strong as the strongest, so a small error could make them change places.", "A spectrum might not resolve the strongest and the lines at 178.5, 179.1 and 181.1 cm⁻¹. As one line, they would have an efficiency of 23544 × 10⁻⁹ per cm and steradian, but only vibrations that symmetry makes equal count as one line here.", "In the vibration at 180 cm⁻¹, with the largest move of an atom taken as 0.1 Å, the first-order changes of length include −0.01 to +0.02 Å for Ge–S (2.43 to 2.44 Å long) and −0.15 to +0.12 Å for Ge–Se (2.55 to 2.57 Å long, and changing most at 2.56).", "For the three strongest lines above 50 cm⁻¹, the sites with at least 15% of the kinetic energy are: Se1 (18%) in the Ag line at 180 cm⁻¹; Se4 (18%) in the Ag line at 168 cm⁻¹; Ge5 (25%) in the Ag line at 89 cm⁻¹. An element's sites are numbered in the structure's order.", "With a least direct gap of only 1.07 eV in r²SCAN+rVV10, the Raman strengths are rough, and in our test a gap of 1.2 eV gave ZnO the wrong strongest line. They grow fast as a gap narrows, so any error in the gap shows in them, and a laser of 2.33 eV that is near the real gap, or above it, gives other strengths, by resonance.", "A separate calculation of its harmonic spectrum, by frozen waves, found no imaginary mode at its own wavevectors.", "The remaining notes are on the crystal's structure and ground state.", "At its size, the gap in r²SCAN+rVV10 is typically 20 to 40% too narrow, by our tests, and can be under half the real one."]}, "run_times": {"this_property": ["r²SCAN+rVV10 finite-difference Γ-point phonons with their ground state (32 atoms, 48 k-points): 52 min on 16 vCPUs (AMD EPYC).", "r²SCAN DFPT permittivity and Born charges with their ground state (32 atoms, 48 k-points, 100-point k-mesh for the density and further k-points of its own for the field's response): 9.8 min on 32 vCPUs (AMD EPYC).", "r²SCAN DFPT Raman tensors and χ⁽²⁾ with their ground state (32 atoms, 18 k-points, 180-point k-mesh for the density and further k-points of its own for the field's response): 71 min on 32 vCPUs (Intel Xeon).", "Together these used 57 vCPU-hours."]}}